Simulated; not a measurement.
{"formula": "RbIn(SO4)2", "space_group": "C2/m", "property": "refractive index and optical absorption", "method": {"name": "r²SCAN by independent particles, moved to HSE06's gap, without excitons, local fields, phonons or spin–orbit coupling", "program": "dft", "known_error": "In our tests on 54 crystals with direct gaps over 1.2 eV, it missed the refractive index measured below the gap by 3% on average, while Abbe numbers were about a quarter too high, and absorption near the edge was often only half the measured."}, "notes": ["The onsets share the error of HSE06's gap. In our tests on 19 crystals other than halides to which it gave over 6 eV, HSE06 missed the measured gap, mostly an edge of absorption, by 0.65 eV on average, and was usually too narrow.", "The remaining notes are on the crystal's structure and ground state.", "The gap in r²SCAN is typically 20 to 30% too narrow, by our tests."], "values": {"refractive_index_at_long_wavelengths": 1.57, "electronic_permittivity": 2.46, "refractive_index_at_589_nm": 1.58, "refractive_index_at_589_nm_by_polarisation": {"at 18° from a": 1.57, "along b": 1.58, "at 12° from c": 1.6}, "birefringence_at_long_wavelengths": 0.025, "birefringence_at_589_nm": 0.027, "abbe_number": 72, "onset_of_direct_absorption_at_1_per_μm_eV": 6.74, "onset_above_band_gap_eV": 0.72, "onset_of_direct_absorption_at_10_per_μm_eV": 7.01, "direct_absorption_at_589_nm_per_μm": 0, "efficiency_of_an_ideal_solar_cell_0.5_μm_thick_by_direct_absorption_percent": 0.0}, "structure": {"cell": {"a": 8.33, "b": 5.329, "c": 8.357, "beta": 96.03}, "sites": [["Rb", "2a", 0, 0, 0], ["In", "2c", 0, 0, 0.5], ["S", "4i", 0.3781, 0, 0.699], ["O", "4i", 0.2544, 0, 0.5582], ["O", "4i", 0.3135, 0, 0.8531], ["O", "8j", 0.0178, 0.2734, 0.3136]], "relaxed_in": "r²SCAN", "starting_structure": "a calculated one from the Open Quantum Materials Database"}, "ground_state": {"method": "r²SCAN", "program": "dft", "energy_above_hull_meV_per_atom": 0, "magnetic_order": "none"}, "notes_on_the_results": {"notes": ["Every transition is moved up by 1.22 eV, which makes the least direct gap 6.14 eV, as in HSE06. The band gap in HSE06 is 6.02 eV, and without phonons nothing is absorbed between the two.", "The transition across r²SCAN's least direct gap, at Γ, is forbidden or nearly so: its Kane energy 2|p|²/m is under 0.01 eV. The first transition at that point whose mean Kane energy is 1 eV or more lies 1.91 eV higher.", "Direct absorption that is under 1 per μm, but can still matter in a thick piece, begins at the least direct gap of 6.14 eV.", "Some polarisation reaches 1 per μm at 6.68 eV, and at 6.84 eV all of them do, a spread of 0.16 eV. The first polarisation lies along b and the last at 25° from a, 90° apart.", "Up to 13 eV, the mean ε₂, smoothed by 0.1 eV, has peaks of 0.74 at 7.3 eV, 0.95 at 8.5 eV and 3.6 at 11.6 eV."]}, "run_times": {"this_property": ["HSE06 single point with band energies (12 atoms, 30 k-points, bands at 5 k-points): 7 s on 16 vCPUs (AMD EPYC).", "r²SCAN single point with independent-particle optics (12 atoms, 96 k-points, 48-point k-mesh for the optics, 80 bands, k·p interpolation between the k-points): 41 s on 4 vCPUs (Intel Xeon).", "r²SCAN single point with independent-particle optics (12 atoms, 96 k-points, 1 k-point for the optics, 25 empty bands): 7 s on 4 vCPUs (AMD EPYC).", "Together these used 5.1 vCPU-minutes."]}}